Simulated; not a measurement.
{"formula": "SrAgSF", "space_group": "P4/nmm", "property": "dielectric response", "method": {"name": "r²SCAN perturbation theory, at 0 K", "program": "dft", "known_error": "In our tests against measurements, in r²SCAN, electronic permittivities under 5, in transition metals' compounds, were typically 10% off (4 crystals), and static ones from 20 to 40 were 16% off (20, mostly measured at room temperature)."}, "notes": ["The indices and the reflectance, at normal incidence, hold well below the gap and above the vibrations, and the polarisability is by Clausius and Mossotti's relation. A single permittivity is a mean over directions, and the single index and the reflectance follow from the mean electronic permittivity. The principal indices are listed lowest first, and the birefringence is their spread.", "Tensors have x along a and y in the plane of a and b, and a Born tensor is that of the atom at its site's listed position, with a row for each direction of the field.", "The listed frequencies are harmonic, at Γ and transverse, with each degenerate set given once. Stability away from Γ wasn't calculated.", "The remaining notes are on the crystal's structure and ground state.", "r²SCAN puts Cu's and Ag's filled d levels too high, so such a compound's gap is typically 0.6 to 1.1 eV too narrow, and can close."], "values": {"static_permittivity": 21.3, "electronic_permittivity": 4.69, "ionic_permittivity": 16.6, "refractive_index": 2.16, "principal_refractive_indices": [2.008, 2.239, 2.239], "birefringence": 0.231, "reflectance_below_the_gap": 0.135, "electronic_polarisability_Å3_per_formula_unit": 9.92, "static_permittivity_tensor": [[26.2, 0, 0], [0, 26.2, 0], [0, 0, 11.4]], "electronic_permittivity_tensor": [[5.01, 0, 0], [0, 5.01, 0], [0, 0, 4.03]], "born_charges_e": [{"site": "Ag", "mean": 0.97, "tensor": [[1.16, 0, 0], [0, 1.16, 0], [0, 0, 0.59]]}, {"site": "Sr", "mean": 2.8, "tensor": [[2.63, 0, 0], [0, 2.63, 0], [0, 0, 3.14]]}, {"site": "S", "mean": -2.14, "tensor": [[-2.44, 0, 0], [0, -2.44, 0], [0, 0, -1.54]]}, {"site": "F", "mean": -1.63, "tensor": [[-1.34, 0, 0], [0, -1.34, 0], [0, 0, -2.19]]}], "infrared_active_frequencies_cm-1": [32, 96, 126, 179, 232, 317], "permittivity_that_each_adds": [7.03, 0.29, 5.97, 1.84, 1.12, 0.35], "other_optical_frequencies_cm-1": [56, 101, 115, 168, 182, 236, 259, 303], "highest_polar_longitudinal_frequency_cm-1": 380}, "structure": {"origin_choice": 2, "cell": {"a": 4.065, "c": 9.12}, "sites": [["Ag", "2a", 0.75, 0.25, 0], ["Sr", "2c", 0.25, 0.25, 0.345], ["S", "2c", 0.25, 0.25, 0.8066], ["F", "2b", 0.75, 0.25, 0.5]], "relaxed_in": "r²SCAN", "starting_structure": "a calculated one from the Materials Project"}, "ground_state": {"method": "r²SCAN", "program": "dft", "energy_above_hull_meV_per_atom": 0, "magnetic_order": "none"}, "notes_on_the_results": {"notes": ["Of the 16.6 that the ions add to the mean permittivity, 7.03 comes from the vibration at 32 cm⁻¹ (kinetic energy 56% Ag and 30% Sr), 5.97 from that at 126 cm⁻¹ (79% S and 19% Sr) and 1.84 from that at 179 cm⁻¹ (67% S, 13% F and 12% Ag). The polar vibrations' mean frequency, weighted by what each adds and taken over inverse squares, is 48 cm⁻¹.", "The lowest optical vibration's kinetic energy is 56% Ag and 30% Sr, and the highest one's 73% F and 18% S.", "The structure's symmetry forbids piezoelectricity."]}, "run_times": {"this_property": ["r²SCAN DFPT Γ-point phonons, permittivity and Born charges with their ground state (8 atoms, 100 k-points, 400-point k-mesh for the field's response in a reduced basis): 87 s on 16 vCPUs (AMD EPYC)."]}}